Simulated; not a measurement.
{"formula": "PtNb8Se20", "space_group": "C2/m", "property": "Bader charges", "method": {"name": "r²SCAN+rVV10, with Bader's analysis of the density", "program": "our DFT code", "known_error": "In our tests on over 100 crystals, our DFT code's and VASP's mean charges of an element differed by 0.01 e in the median, and by about 0.3 e at most, in perchlorates, where our DFT code's match a calculation with all the electrons."}, "notes": ["Sites are numbered by element in the order of the structure's list, and are given only where an element's atoms differ by 0.05 e or more.", "A Bader charge is not an oxidation state: in a salt it's usually smaller, and in an alloy it also counts how the atoms share the space.", "Our own script averages the atoms' charges, and gives any maximum of the density on a bond between two like atoms of a non-metal or metalloid to those atoms.", "Electrons between the atoms, as in an electride, count as an atom's unless the density has a maximum there.", "The values leave out spin–orbit coupling.", "The remaining notes are on the crystal's structure and ground state.", "r²SCAN+rVV10 can give a metal moments that are too large, or that the real one lacks, and can choose the wrong order."], "values": {"mean_charges_e": {"Pt": -0.1, "Nb": 1.58, "Se": -0.63}, "charges_of_unlike_sites_e": {"Nb1": 1.49, "Nb2": 1.59, "Nb3": 1.64, "Nb4": 1.59, "Se1": -0.53, "Se2": -0.34, "Se3": -0.32, "Se4": -0.5, "Se5": -0.79, "Se6": -0.79, "Se7": -0.75, "Se8": -0.72, "Se9": -0.7, "Se10": -0.81}, "mean_basin_volumes_Å3": {"Pt": 20.7, "Nb": 13.5, "Se": 26.3}}, "structure": {"cell": {"a": 20.345, "b": 3.461, "c": 19.449, "beta": 106.71}, "sites": [["Pt", "2a", 0, 0, 0], ["Nb", "4i", 0.1709, 0, 0.8106], ["Nb", "4i", 0.2299, 0, 0.2792], ["Nb", "4i", 0.3485, 0, 0.5568], ["Nb", "4i", 0.4218, 0, 0.0928], ["Se", "4i", 0.0212, 0, 0.1311], ["Se", "4i", 0.0512, 0, 0.3893], ["Se", "4i", 0.0968, 0, 0.5154], ["Se", "4i", 0.1218, 0, 0.0101], ["Se", "4i", 0.1699, 0, 0.6763], ["Se", "4i", 0.2447, 0, 0.4277], ["Se", "4i", 0.2931, 0, 0.0861], ["Se", "4i", 0.3018, 0, 0.8257], ["Se", "4i", 0.3605, 0, 0.699], ["Se", "4i", 0.4294, 0, 0.2295]], "relaxed_in": "r²SCAN+rVV10", "starting_structure": "a calculated one from the Materials Project"}, "ground_state": {"method": "r²SCAN+rVV10", "program": "our DFT code", "energy_above_hull_meV_per_atom": 0, "magnetic_order": "antiferromagnetic"}, "run_times": {"this_property": ["Our DFT code, r²SCAN+rVV10 single point with Bader charges (58 atoms, 160 k-points, spin-polarised): 17 min on 32 vCPUs (AMD EPYC)."]}}